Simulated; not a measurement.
{"formula": "Ba2BiFeS5", "space_group": "Pnma", "property": "relaxed structure and ground state", "method": {"name": "PBE0", "program": "dft", "in_general": "The crystal is relaxed with density functional theory in a plane-wave PAW code, using PBE0, a hybrid functional with a quarter of exact exchange, with spin. DFT starts from a learned potential's guess (PET-MAD or PET-OMat) where that lies near the starting structure, and from the starting structure too where the guess goes far. A few collinear magnetic orders are tried wherever a moment survives, and the relaxation keeps the starting symmetry unless such an order lowers it. All this is at 0 K, for perfectly ordered crystals, without zero-point energy, spin–orbit coupling, a Hubbard U or long-range dispersion forces. Here r²SCAN relaxes each crystal first and searches its magnetic orders. PBE0 then relaxes it again on a coarser k-mesh, and its energy is corrected to the usual mesh by the change that r²SCAN shows between the two. In HSE06, where we tested it, that leaves an error of about 2 meV per atom in an insulator, and up to 20 in a metal. Where both functionals give a crystal no moments and a gap of over 0.15 eV, and r²SCAN shows that the coarser mesh displaces its structure, that is corrected in the same way.", "caveats": ["Spin–orbit coupling, which is left out, may narrow this gap. In our tests on 266 insulators with bismuth, pooled over methods from PBE and r²SCAN to hybrids and G₀W₀, it took 0.45 eV off the gap in the median, and up to 1.7."]}, "values": {"volume_Å3_per_atom": 27.3, "density_g_per_cm3": 4.73, "formation_energy_eV_per_atom": -1.409, "band_gap_eV": 3.0, "least_direct_gap_eV": 3.07, "magnetic_order": "antiferromagnetic", "net_spin_moment_μB_per_formula_unit": 0.0, "largest_atomic_spin_moment_μB": 3.68}, "structure": {"cell": {"a": 12.222, "b": 8.907, "c": 9.029}, "sites": [["Ba", "8d", 0.1767, 0.008, 0.1184], ["Bi", "4c", 0.4825, 0.25, 0.9726], ["Fe", "4c", 0.4042, 0.25, 0.3248], ["S", "4c", 0.004, 0.25, 0.972], ["S", "4c", 0.2259, 0.25, 0.3818], ["S", "4c", 0.288, 0.25, 0.8757], ["S", "8d", 0.056, 0.5467, 0.6795]], "relaxed_in": "PBE0", "starting_structure": "a measured one from the Crystallography Open Database", "before_relaxation": {"space_group": "Pnma", "cell": {"a": 12.121, "b": 8.913, "c": 8.837}, "sites": [["Ba", "8d", 0.1774, 0.0089, 0.1166], ["Bi", "4c", 0.4827, 0.25, 0.9673], ["Fe", "4c", 0.4052, 0.25, 0.3279], ["S", "4c", 0.0054, 0.25, 0.963], ["S", "4c", 0.2249, 0.25, 0.3835], ["S", "4c", 0.2854, 0.25, 0.8737], ["S", "8d", 0.0552, 0.5457, 0.6815]]}}, "measured": ["Measured at an unlisted temperature: a = 12.121 Å, b = 8.913 Å and c = 8.837 Å (Geng et al., Inorganic Chemistry, 2011; COD 4324723). The relaxed volume is 3.0% larger. In the measured cell, the relaxed fractional coordinates put every atom within 0.09 Å of its measured place."], "notes_on_the_results": {"notes": ["Relaxed Ba₂BiFeS₅: space group Pnma, 36 atoms in the primitive cell, 27.30 Å³ per atom, 4.73 g/cm³", "Neighbours: Ba has 8 S at 3.27 to 3.40 Å. Bi has 6 S (3 at 2.53 to 2.64 and 3 at 3.11 to 3.25 Å). Fe has 4 S (1 at 2.20, 1 at 2.24 and 2 at 2.29 Å) [FeS₄ tetrahedron, angles 105 to 111°]. S1 has 1 Fe at 2.20 Å and 4 Ba at 3.29 Å. S2 has 1 Fe at 2.24 Å, 1 Bi at 3.25 Å and 4 Ba (2 at 3.27 and 2 at 3.36 Å). S3 has 1 Bi at 2.53 Å and 4 Ba (2 at 3.30 and 2 at 3.36 Å). S4 has 1 Fe at 2.29 Å, 2 Bi at 2.64 and 3.11 Å and 2 Ba at 3.33 and 3.40 Å. The shortest Bi–Fe distance is 3.32 Å and Ba–Fe 3.64 Å.", "Formation energy: −1.409 eV per atom, from bcc Ba (space group Im-3m), rhombohedral Bi (space group R-3m), ferromagnetic bcc Fe (space group Im-3m) and orthorhombic S₈ (space group Fddd).", "Magnetism: antiferromagnetic, with no net moment. Spins are opposed in all of the Fe–Fe pairs at 5.94 Å and in half at 6.26 Å. The moments within atomic spheres, whose radii are about 0.4 of each atom's shortest bond and so grow with it, are Fe ±3.68, S1 ±0.16, S2 ±0.14, S4 ±0.12 μB. r²SCAN searched the magnetic orders from ten collinear starts, and its best with opposed spins was then relaxed in PBE0, as were parallel spins. In PBE0 it lies 6.3 meV per Fe below them. In r²SCAN itself, the best order with opposed spins lies 11.9 meV per Fe below parallel spins.", "r²SCAN had relaxed the crystal to 27.16 Å³ per atom.", "Band gap (PBE0): 3.00 eV, indirect. The least direct gap is 3.07 eV. That is in the zone of the magnetic cell, which is twice as large as the crystal's primitive cell and folds its bands. Spin–orbit coupling, which is left out, may narrow this gap. In our tests on 266 insulators with bismuth, pooled over methods from PBE and r²SCAN to hybrids and G₀W₀, it took 0.45 eV off the gap in the median, and up to 1.7. On this structure r²SCAN's gap is 1.41 eV, and its least direct gap is 1.43 eV."]}, "run_times": {"this_calculation": ["The learned potential PET-OMat, first guess at the structure, which DFT may not use (36 atoms): 11 s on 4 vCPUs (AMD EPYC).", "r²SCAN single point, 15 runs (spin-polarised): from 16 s (72 atoms, 2 k-points) to 2.9 min (72 atoms, 24 k-points) on 16 vCPUs, summing to 14 min.", "r²SCAN single point, 5 runs (36 atoms): from 22 s (8 k-points, light settings) to 43 s (8 k-points, spin-polarised, light settings) on 4 vCPUs (Intel Xeon), summing to 3.0 min.", "r²SCAN relaxation (36 atoms, 18 k-points, spin-polarised, 6 steps): 35 s on 16 vCPUs (AMD EPYC).", "PBE0 single point, 2 runs (spin-polarised): 78 s (72 atoms, 2 k-points) and 97 s (36 atoms, 4 k-points) on 32 vCPUs (AMD EPYC).", "PBEsol+U single point, 2 runs (spin-polarised): 30 s (36 atoms, 4 k-points) and 47 s (72 atoms, 2 k-points) on 4 vCPUs (Intel Xeon).", "PBE0 single point, 2 runs (spin-polarised): 7.2 min (36 atoms, 4 k-points) and 19 min (72 atoms, 2 k-points) on 32 vCPUs (AMD EPYC).", "PBE0 relaxation, 2 runs (spin-polarised, 6 steps): 92 s (36 atoms, 4 k-points) and 3.7 min (72 atoms, 2 k-points) on 32 vCPUs (AMD EPYC).", "r²SCAN single point with band energies, 3 runs (72 atoms, 24 k-points, spin-polarised): from 79 s (bands at 10 k-points) to 2.6 min (bands at 27 k-points) on 16 vCPUs, summing to 6.0 min.", "PBE0 single point with band energies (72 atoms, 2 k-points, bands at 2 k-points, spin-polarised): 2.6 min on 32 vCPUs (AMD EPYC).", "Together these used 26 vCPU-hours."]}}